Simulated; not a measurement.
{"formula": "BaAu2P4", "space_group": "Fddd", "property": "surface energy and band edges", "of": {"face": "(0 0 1)", "termination": "half a plane of Ba, with 2 P at 1.76 Å beneath it as cut"}, "method": {"name": "r²SCAN on a slab, with HSE06 for the band edges that are marked so", "program": "dft", "known_error": "In our tests on ten faces, ionisation energies were on average 0.4 eV off in HSE06 and 0.8 in r²SCAN, and up to 1.1 and 1.7 too low (MgO), and seven faces' affinities 0.3 and 0.4 eV off on average, and up to 0.9 and 1.2; the surface energy is untested."}, "notes": ["The cut leaves half of one plane on each side, and a face that ends in a whole plane can have very different values.", "The cut breaks 6.8 Ba–P (3.49 Å) bonds per nm², besides 10.3 Ba–Au (3.38 to 3.66 Å) and 6.8 Ba–P (3.94 Å) contacts, for the two new faces together.", "The slab is bare and stoichiometric. A learned potential (PET-OMat) chose its cut and starting positions, from which r²SCAN relaxed it, with its middle held. A reconstruction may have been missed.", "The values leave out spin–orbit coupling."], "caution": "The crystal's structure or ground state is in some doubt; see the notes after the results.", "values": {"surface_energy_J_per_m2": 0.45, "ionisation_energy_eV": 2.36, "electron_affinity_eV": 1.91, "ionisation_energy_hse06_eV": 2.55, "electron_affinity_hse06_eV": 1.87, "gap_at_face_eV": 0.46, "tensile_surface_stress_averaged_over_directions_N_per_m": -0.6, "outer_atoms_move_out_from_slab_middle_A": {"Ba": -0.69}}, "structure": {"origin_choice": 2, "cell": {"a": 6.456, "b": 9.061, "c": 22.313}, "sites": [["Ba", "8a", 0.125, 0.125, 0.125], ["Au", "16g", 0.125, 0.125, 0.2892], ["P", "32h", 0.0638, 0.0116, 0.546]], "relaxed_in": "r²SCAN", "starting_structure": "a measured one from the Crystallography Open Database", "slab": {"atoms": 56, "thickness_A": 22.3, "surface_cell": {"a": 6.46, "b": 9.06, "gamma": 90.0}}}, "ground_state": {"method": "r²SCAN", "program": "dft", "energy_above_hull_meV_per_atom": 0, "magnetic_order": "none"}, "notes_on_the_results": {"notes": ["The remaining notes are on the crystal's structure and ground state.", "In r²SCAN, a gap as narrow as this crystal's is often half the real one, or less."]}, "run_times": {"this_property": ["The learned potential PET-OMat, first guess at the structure, which DFT may not use (14 atoms): 11 s on 4 vCPUs (Intel Xeon).", "The learned potential PET-OMat, screening and relaxations of candidate slabs, 3 runs (at most 128 atoms): from 1.7 min (1 face) to 7.8 min (12 faces) on 16 vCPUs (Intel Xeon), summing to 11 min.", "r²SCAN relaxation in a fixed cell, 8 runs (cell with vacuum): from 24 s (28 atoms, 12 k-points, 5 steps) to 2.6 min (70 atoms, 18 k-points, 7 steps) on 16 vCPUs (AMD EPYC), summing to 11 min.", "r²SCAN single point, 11 runs: from 20 s (28 atoms, 20 k-points, cell with vacuum) to 2.9 min (84 atoms, 36 k-points, cell with vacuum) on 16 vCPUs (AMD EPYC), summing to 13 min.", "r²SCAN single point (28 atoms, 6 k-points, cell with vacuum): 38 s on 4 vCPUs (AMD EPYC).", "r²SCAN single point with band energies, 2 runs (cell with vacuum): 59 s (56 atoms, 20 k-points, bands at 14 k-points) and 3.4 min (70 atoms, 36 k-points, bands at 17 k-points) on 16 vCPUs (AMD EPYC).", "r²SCAN single point with band energies, 2 runs (14 atoms, bands at 1 k-point): 12 s (63 k-points) and 16 s (72 k-points) on 4 vCPUs (AMD EPYC).", "HSE06 single point with band energies (14 atoms, 63 k-points, bands at 5 k-points): 41 s on 16 vCPUs (AMD EPYC).", "HSE06 single point (28 atoms, 6 k-points, cell with vacuum): 6.5 min on 16 vCPUs (AMD EPYC).", "HSE06 single point, 2 runs (8 k-points, cell with vacuum): 4.7 min (42 atoms) and 10 min (56 atoms) on 16 vCPUs (AMD EPYC).", "Together these used 17 vCPU-hours.", "These runs were for 3 cuts of its faces together."]}}